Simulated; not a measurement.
{"formula": "Na2BeF4", "space_group": "P2_1/c", "property": "refractive index and optical absorption", "method": {"name": "r²SCAN by independent particles, moved to HSE06's gap, without excitons, local fields, phonons or spin–orbit coupling", "program": "dft", "known_error": "In our tests on 54 crystals with direct gaps over 1.2 eV, it missed the refractive index measured below the gap by 3% on average, while Abbe numbers were about a quarter too high, and absorption near the edge was often only half the measured."}, "notes": ["The onsets rest on HSE06's gap, which is too narrow in such halides, and leave out excitons, which lower a real edge and so take back part of that error. In our tests on five, that gap lay from 1.5 eV under the measured edge of absorption to 0.3 above it.", "The remaining notes are on the crystal's structure and ground state.", "The gap of a halide in r²SCAN is typically 25 to 35% too narrow, by our tests."], "structure": {"cell": {"a": 5.533, "b": 7.926, "c": 8.773, "beta": 118.44}, "sites": [["Na", "4e", 0.0865, 0.1562, 0.3735], ["Na", "4e", 0.3531, 0.0137, 0.1338], ["Be", "4e", 0.2544, 0.6952, 0.9621], ["F", "4e", 0.0154, 0.6821, 0.433], ["F", "4e", 0.1743, 0.6067, 0.7896], ["F", "4e", 0.2876, 0.5644, 0.1015], ["F", "4e", 0.4818, 0.1957, 0.9777]], "relaxed_in": "r²SCAN", "starting_structure": "a measured one from the Crystallography Open Database"}, "values": {"refractive_index_at_long_wavelengths": 1.31, "electronic_permittivity": 1.72, "refractive_index_at_589_nm": 1.32, "birefringence_at_long_wavelengths": 0.001, "birefringence_at_589_nm": 0.001, "abbe_number": 120, "onset_of_direct_absorption_at_1_per_μm_eV": 9.5, "onset_above_band_gap_eV": 0.28, "onset_of_direct_absorption_at_10_per_μm_eV": 9.92, "direct_absorption_at_589_nm_per_μm": 0, "efficiency_of_an_ideal_solar_cell_0.5_μm_thick_by_direct_absorption_percent": 0.0}, "ground_state": {"method": "r²SCAN", "program": "dft", "energy_above_hull_meV_per_atom": 0, "magnetic_order": "none"}, "notes_on_the_results": {"notes": ["Every transition is moved up by 1.41 eV, which makes the least direct gap 9.21 eV, as in HSE06. That is also its band gap.", "The transition across r²SCAN's least direct gap, at Γ, is weak: its Kane energy 2|p|²/m is 0.21 eV, as a mean over polarisations. That is summed over the 2 transitions within about 0.03 eV of the lowest. The first transition at that point whose mean Kane energy is 1 eV or more lies 0.30 eV higher.", "The polarisations' onsets lie close together: their spread, from where one reaches 1 per μm to where all do, is 0.07 eV."]}, "run_times": {"this_property": ["HSE06 single point with band energies (28 atoms, 20 k-points, bands at 7 k-points): 33 s on 16 vCPUs (AMD EPYC).", "r²SCAN single point with independent-particle optics, 2 runs (28 atoms, 48 k-points): 31 s (1 k-point for the optics, 63 empty bands) and 8.0 min (92 empty bands) on 4 vCPUs (AMD EPYC).", "Together these used 43 vCPU-minutes."]}}